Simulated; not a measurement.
{"formula": "Fe3Sn2", "space_group": "R-3m", "property": "relaxed structure and ground state", "method": {"name": "BLYP", "program": "dft", "in_general": "The crystal is relaxed with density functional theory in a plane-wave PAW code, using BLYP, a GGA functional, with spin. DFT starts from a learned potential's guess (PET-MAD or PET-OMat) where that lies near the starting structure, and from the starting structure too where the guess goes far. A few collinear magnetic orders are tried wherever a moment survives, and the relaxation keeps the starting symmetry unless such an order lowers it. All this is at 0 K, for perfectly ordered crystals, without zero-point energy, spin–orbit coupling, a Hubbard U or long-range dispersion forces."}, "structure": {"cell": {"a": 5.444, "c": 20.309}, "sites": [["Fe", "18h", 0.1552, 0.8448, 0.4468], ["Sn", "6c", 0, 0, 0.1095], ["Sn", "6c", 0, 0, 0.3291]], "relaxed_in": "BLYP", "starting_structure": "a calculated one from the Materials Project", "before_relaxation": {"space_group": "R-3m", "cell": {"a": 5.327, "c": 20.003}, "sites": [["Fe", "18h", 0.1595, 0.8405, 0.4469], ["Sn", "6c", 0, 0, 0.1046], ["Sn", "6c", 0, 0, 0.3303]]}}, "values": {"volume_Å3_per_atom": 17.38, "density_g_per_cm3": 7.74, "formation_energy_eV_per_atom": 0.143, "band_gap_eV": 0.0, "magnetic_order": "ferromagnetic", "net_spin_moment_μB_per_formula_unit": 6.23, "largest_atomic_spin_moment_μB": 2.19}, "notes_on_the_results": {"notes": ["Relaxed Fe₃Sn₂: space group R-3m, 10 atoms in the primitive cell, 17.38 Å³ per atom, 7.74 g/cm³", "Neighbours: Fe has 6 Fe (2 at 2.53, 2 at 2.61 and 2 at 2.91 Å) and 5 Sn (2 at 2.73, 1 at 2.78 and 2 at 2.80 Å). Sn1 has 9 Fe (6 at 2.73 and 3 at 2.80 Å). Sn2 has 6 Fe (3 at 2.78 and 3 at 2.80 Å) and 3 Sn at 3.15 Å.", "Formation energy: 0.143 eV per atom, from ferromagnetic bcc Fe (space group Im-3m) and grey Sn (space group Fd-3m).", "Magnetism: ferromagnetic, with a net moment of 6.23 μB per formula unit (μ₀M = 0.836 T). The moments within atomic spheres, whose radii are about 0.4 of each atom's shortest bond and so grow with it, are Fe 2.19, Sn1 −0.10, Sn2 −0.07 μB.", "This is the lowest state found from 16 collinear starts. On the structure relaxed from parallel spins, rougher runs with fewer k-points give the states these energies in meV per Fe, by the share of Fe–Fe pairs that are opposed: parallel, 0; none at 2.53 Å, none at 2.61 Å, none at 2.91 Å and all at 4.61 Å, +19.2; none at 2.53 Å, none at 2.61 Å, 2/3 at 2.91 Å and 1/3 at 4.61 Å, +79; none at 2.53 Å, all at 2.61 Å, none at 2.91 Å and none at 4.61 Å, +120. With each relaxed and with the full k-points, the best other state lies 17.7 meV per Fe higher. The list leaves out further states, from +129 up.", "Band gap (BLYP): none, so it is a metal. The density of states at the Fermi level, averaged over about 0.1 eV, is 0.46 per eV per atom. Its spin polarisation is 1%, in favour of the minority spin."]}, "run_times": {"this_calculation": ["BLYP single point, 15 runs: from 11 s (10 atoms, 108 k-points, spin-polarised) to 41 s (10 atoms, 675 k-points, spin-polarised) on 4 vCPUs, summing to 4.8 min.", "BLYP single point, 6 runs (spin-polarised): from 8 s (20 atoms, 100 k-points, light settings) to 15 s (10 atoms, 784 k-points) on 16 vCPUs, summing to 67 s.", "BLYP relaxation, 3 runs (spin-polarised): from 9 s to 21 s (both of those: 10 atoms, 245 k-points, 6 steps) on 16 vCPUs, summing to 42 s.", "BLYP single point with band energies (10 atoms, 784 k-points, bands at 154 k-points, spin-polarised): 20 s on 16 vCPUs (AMD EPYC).", "Together these used 54 vCPU-minutes."]}}